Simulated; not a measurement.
{"material": "ZrO2 with Ca on 3.12% of the cation sites and compensating vacancies on 1.56% of the O sites, as a (001) film at 0% biaxial strain", "series": ["Fluorite oxides with 1 Ca on cation sites and 1 anion vacancy, in a cell of 32 formula units, as a (001) film at 0% strain: the host changes", "ZrO2 with 1 X on cation sites and 1 anion vacancy, in a cell of 32 formula units, as a (001) film at 0% strain: the element X changes", "ZrO2 with n Ca on cation sites and n anion vacancies, in a cell of 32 formula units, as a (001) film at 0% strain: the number n changes", "ZrO2 with 1 Ca on cation sites and 1 anion vacancy, in a cell of 32 formula units, as a (001) film: the strain changes"], "method": "Plane-wave PAW DFT in our DFT code, with static nuclei, in a neutral periodic cell of 32 formula units, Zr31CaO63. Structures were searched with the learned potential PET-MAD, which also proposed the steps, and relaxed on r²SCAN+rVV10's forces at the k-point (¼, ¼, ¼). Values in r²SCAN, PBEsol and LDA are each relaxed again in that functional, on its own lattice, and HSE06's are single points on the r²SCAN+rVV10 structures. Energies, gaps and charges are taken on four k-points that include Γ, after a search for lower electronic states, which also tries spin in the main method, and in the others if the gap is narrow. A gap is between the last filled and the first empty level there, a defect's included. The smooth cutoff is centred at 570 eV, or 510 eV in HSE06. The film is a bulk cell with no surfaces, whose plane is held at this strain from the same composition's stress-free polar phase (positive is tensile). It can stretch and shear out of that plane. The polar phase's long axis is a, its polar and spacer layers alternate along b, and its polar axis is c. Space groups are those of the pure oxides. Each phase was tested for a plateau by relaxing its atoms further, towards 0.001 eV/Å, and then its cell if they moved, and any fall of over 0.5 meV per formula unit was kept. The cations are in one fixed quasi-random arrangement. Coordinations are Hoppe's effective ones, with their weighted bond lengths. PET-MAD tried each compensating vacancy or guest anion on each site in turn, separately in each stress-free phase. The search for the tetragonal phase leans against forms in which Hf and Zr lose their eighth bond, and of two searches for a sevenfold phase, one that keeps it whole is preferred to one that half collapses. Each rival phase is clamped to the same plane, in the lowest of the orientations that fit it best. The polar phase has the film's named orientation, and is listed again in its own lowest one, which is the fair match for its rivals. Lattices are in the first one's axes. The orientations that are tried follow the pure phase's shape and symmetry, so with dopants or vacancies an untried one can lie lower. The other methods keep the main one's orientations, which needn't be their lowest, as the functionals differ in how far they favour a denser one. A phase that wasn't found may last in an orientation that fits less well. Two cells' levels are lined up by the mean electrostatic potential at their O atoms. There is no vibrational, surface or interface energy.", "known_errors": ["The checks against measurements give mean differences, for r²SCAN+rVV10 unless another method is named. Our marks were set beforehand. A value's is in brackets, and changes between compositions or stresses have to be within 50% of their size, with 80% going the right way.", "The polar phase's lattice constants, against measured ones of HfO2 with Ce, Y or Zr and of ZrO2: 0.6% off on 16 values (mark 1%). This met our marks.", "The HSE06 gap, against a film of Hf0.5Zr0.5O2: 6% too high on 1 value (mark 10%). This met our marks.", "The tetragonal phase's energy over the monoclinic's at 0 K, against the heats of that change in hot HfO2 and ZrO2: 28% too high on 2 values (mark 30%); the change is 98% off. This missed our marks.", "Whether the dopants with which one lab found a high remanent polarisation (Y, La, Sr, Ba, Nd, Sm and Er) favour polar over monoclinic HfO2, at 6.25%, more than those with a low one (Al, Ga, In, Mg, Co and Ni): 42 of 42 pairs go the right way. This met our marks. The order within either group wasn't tested.", "Which way HfO2's phases move with more Y, Sr, Ba, Mg or Ce, against experiment: 5 of 6 go the right way. This met our marks. The wrong one is Mg's.", "Other dopants weren't checked, nor the effects of vacancies or strain.", "VASP's r²SCAN+rVV10 differs by 6% on 23 energies (of 36 meV per formula unit on average).", "In undoped crystals, on 33 energies (of 47 meV per formula unit on average), the differences from the RPA are 6% for r²SCAN+rVV10, 33% for r²SCAN, 13% for PBEsol, 35% for LDA and 50% for HSE06.", "A doped cell's stress-free phases are searched twice, the second time harder. So a lower form may remain.", "Another quasi-random arrangement of the dopants changed 84 energies between phases by 24% on average, and 28 meV per formula unit at most."], "energy_over_the_polar_phase_meV_per_formula_unit": {"monoclinic (P2₁/c)": {"r²SCAN+rVV10": -24.1, "r²SCAN": -37.5, "PBEsol": -40.7, "LDA": -28.7, "HSE06": -47.7, "methods_agree_on_the_sign": "yes"}, "antipolar orthorhombic (Pbca)": {"r²SCAN+rVV10": -10.6, "r²SCAN": -7.2, "PBEsol": -8.2, "LDA": -9.9, "HSE06": -4.6, "methods_agree_on_the_sign": "yes"}, "tetragonal (P4₂/nmc)": {"r²SCAN+rVV10": 21.0, "r²SCAN": 24.3, "PBEsol": 22.0, "LDA": 9.7, "HSE06": 26.7, "methods_agree_on_the_sign": "yes"}, "best-oriented polar": {"r²SCAN+rVV10": 0.0, "r²SCAN": 0.0, "PBEsol": 0.0, "LDA": 0.0, "HSE06": 0.0, "methods_agree_on_the_sign": "too close to tell"}}, "lowest_of_these": {"r²SCAN+rVV10": "monoclinic", "r²SCAN": "monoclinic", "PBEsol": "monoclinic", "LDA": "monoclinic", "HSE06": "monoclinic"}, "changes": {"from": "ZrO2 with Ca on 3.12% of the cation sites and compensating vacancies on 1.56% of the O sites, stress-free", "the monoclinic (P2₁/c) phase's energy over that of the polar phase in the film's named orientation, in meV per formula unit": {"r²SCAN+rVV10": 4.8, "r²SCAN": 7.3, "PBEsol": 6.0, "LDA": 4.9, "HSE06": 10.2, "methods_agree_on_the_sign": "yes"}, "the antipolar orthorhombic (Pbca) phase's energy over that of the polar phase in the film's named orientation, in meV per formula unit": {"r²SCAN+rVV10": 1.3, "r²SCAN": 1.4, "PBEsol": 1.2, "LDA": 1.1, "HSE06": 1.7, "methods_agree_on_the_sign": "too close to tell"}, "the tetragonal (P4₂/nmc) phase's energy over that of the polar phase in the film's named orientation, in meV per formula unit": {"r²SCAN+rVV10": 7.4, "r²SCAN": 5.5, "PBEsol": 8.4, "LDA": 14.0, "HSE06": 6.8, "methods_agree_on_the_sign": "yes"}, "the polar phase's gap, in eV": {"r²SCAN+rVV10": -0.01, "r²SCAN": 0.0, "PBEsol": 0.0, "LDA": 0.0, "HSE06": 0.0, "methods_agree_on_the_sign": "too close to tell"}, "the polar phase's last filled and first empty levels, in eV": {"HSE06": [0.0, 0.0]}}, "phases": {"polar orthorhombic (Pca2₁)": {"search": "PET-MAD relaxed 17 starts, of which 17 kept this phase, and r²SCAN+rVV10 refined 1.", "r²SCAN+rVV10": {"a_b_c_A": [5.273, 5.065, 5.103], "volume_per_cation_site_A3": 34.07, "by_element": {"Ca": {"coordination": 6.0, "bond_A": 2.301, "bader_charge_e": 1.58}, "Zr": {"coordination": 6.7, "bond_A": 2.143, "bader_charge_e": 2.69}, "O": {"coordination": 3.4, "bond_A": 2.144, "bader_charge_e": -1.35}}, "mean_anion_shifts_from_fluorite_A": {"tetragonal_along_a": 0.347, "polar_along_c": 0.275, "antipolar_along_c": 0.269}, "mean_stress_in_the_plane_GPa": 0.0, "rms_shift_from_the_pure_phase_A": 0.08}, "r²SCAN": {"a_b_c_A": [5.288, 5.076, 5.117]}, "PBEsol": {"a_b_c_A": [5.259, 5.055, 5.09]}, "LDA": {"a_b_c_A": [5.214, 5.02, 5.051]}, "gap_eV": {"r²SCAN+rVV10": 3.88, "r²SCAN": 3.95, "PBEsol": 3.49, "LDA": 3.46, "HSE06": 5.02}, "lowest_sites_found": [{"what": "anion vacancy", "bonded_sites": ["Ca", "Zr", "Zr"], "nearest_dopant_A": 2.0}]}, "monoclinic (P2₁/c)": {"search": "PET-MAD relaxed 18 starts, of which 18 kept this phase, and r²SCAN+rVV10 refined 2.", "r²SCAN+rVV10": {"a_b_c_A": [5.273, 5.065, 5.292], "angles_deg": [98.6, 90.0, 90.0], "volume_per_cation_site_A3": 34.93, "by_element": {"Ca": {"coordination": 5.9, "bond_A": 2.274, "bader_charge_e": 1.57}, "Zr": {"coordination": 6.6, "bond_A": 2.138, "bader_charge_e": 2.68}, "O": {"coordination": 3.4, "bond_A": 2.14, "bader_charge_e": -1.34}}, "mean_stress_in_the_plane_GPa": -1.0}, "r²SCAN": {"a_b_c_A": [5.288, 5.076, 5.326], "angles_deg": [98.8, 90.0, 90.0]}, "PBEsol": {"a_b_c_A": [5.259, 5.055, 5.298], "angles_deg": [99.0, 90.0, 90.0]}, "LDA": {"a_b_c_A": [5.214, 5.02, 5.251], "angles_deg": [98.9, 90.0, 90.0]}, "gap_eV": {"r²SCAN+rVV10": 4.12, "r²SCAN": 4.18, "PBEsol": 3.66, "LDA": 3.64, "HSE06": 5.24}, "last_filled_and_first_empty_levels'_shifts_from_the_polar_phase_eV": {"HSE06": [-0.09, 0.14]}, "lowest_sites_found": [{"what": "anion vacancy", "bonded_sites": ["Ca", "Zr", "Zr"], "nearest_dopant_A": 2.1}]}, "antipolar orthorhombic (Pbca)": {"search": "PET-MAD relaxed 18 starts, of which 18 kept this phase, and r²SCAN+rVV10 refined 2.", "r²SCAN+rVV10": {"a_b_c_A": [5.273, 5.065, 5.092], "volume_per_cation_site_A3": 34.0, "by_element": {"Ca": {"coordination": 6.0, "bond_A": 2.309, "bader_charge_e": 1.58}, "Zr": {"coordination": 6.7, "bond_A": 2.149, "bader_charge_e": 2.69}, "O": {"coordination": 3.4, "bond_A": 2.15, "bader_charge_e": -1.35}}, "mean_stress_in_the_plane_GPa": 1.5}, "r²SCAN": {"a_b_c_A": [5.288, 5.076, 5.106]}, "PBEsol": {"a_b_c_A": [5.259, 5.055, 5.081]}, "LDA": {"a_b_c_A": [5.214, 5.02, 5.041], "angles_deg": [89.9, 89.9, 90.0]}, "gap_eV": {"r²SCAN+rVV10": 4.06, "r²SCAN": 4.14, "PBEsol": 3.63, "LDA": 3.58, "HSE06": 5.19}, "last_filled_and_first_empty_levels'_shifts_from_the_polar_phase_eV": {"HSE06": [-0.1, 0.07]}, "lowest_sites_found": [{"what": "anion vacancy", "bonded_sites": ["Ca", "Zr", "Zr"], "nearest_dopant_A": 2.0}]}, "tetragonal (P4₂/nmc)": {"search": "PET-MAD relaxed 17 starts, of which 17 kept this phase, and r²SCAN+rVV10 refined 1.", "r²SCAN+rVV10": {"a_b_c_A": [5.273, 5.065, 5.085], "angles_deg": [89.5, 90.1, 90.0], "volume_per_cation_site_A3": 33.95, "by_element": {"Ca": {"coordination": 6.6, "bond_A": 2.325, "bader_charge_e": 1.58}, "Zr": {"coordination": 6.4, "bond_A": 2.147, "bader_charge_e": 2.69}, "O": {"coordination": 3.2, "bond_A": 2.15, "bader_charge_e": -1.35}}, "mean_stress_in_the_plane_GPa": 1.4, "rms_shift_from_the_pure_phase_A": 0.1, "share_of_Hf_and_Zr_with_eight_bonds_of_those_that_vacancies_allow": 1}, "r²SCAN": {"a_b_c_A": [5.288, 5.076, 5.098], "angles_deg": [89.5, 90.0, 90.0]}, "PBEsol": {"a_b_c_A": [5.259, 5.055, 5.071], "angles_deg": [89.5, 90.1, 90.0]}, "LDA": {"a_b_c_A": [5.214, 5.02, 5.027], "angles_deg": [89.6, 90.1, 90.0]}, "gap_eV": {"r²SCAN+rVV10": 4.34, "r²SCAN": 4.38, "PBEsol": 3.9, "LDA": 3.89, "HSE06": 5.47}, "last_filled_and_first_empty_levels'_shifts_from_the_polar_phase_eV": {"HSE06": [-0.1, 0.36]}, "lowest_sites_found": [{"what": "anion vacancy", "bonded_sites": ["Ca", "Zr", "Zr", "Zr"], "nearest_dopant_A": 2.1}]}, "best-oriented polar": {"search": "PET-MAD relaxed 18 starts, of which 18 kept this phase, and r²SCAN+rVV10 refined 2.", "r²SCAN+rVV10": {"a_b_c_A": [5.273, 5.065, 5.103], "volume_per_cation_site_A3": 34.07, "by_element": {"Ca": {"coordination": 6.0, "bond_A": 2.3, "bader_charge_e": 1.58}, "Zr": {"coordination": 6.7, "bond_A": 2.143, "bader_charge_e": 2.69}, "O": {"coordination": 3.4, "bond_A": 2.144, "bader_charge_e": -1.35}}, "mean_stress_in_the_plane_GPa": 0.0}, "r²SCAN": {"a_b_c_A": [5.288, 5.076, 5.117]}, "PBEsol": {"a_b_c_A": [5.259, 5.055, 5.09]}, "LDA": {"a_b_c_A": [5.214, 5.02, 5.051]}, "gap_eV": {"r²SCAN+rVV10": 3.88, "r²SCAN": 3.95, "PBEsol": 3.49, "LDA": 3.46, "HSE06": 5.02}, "last_filled_and_first_empty_levels'_shifts_from_the_polar_phase_eV": {"HSE06": [0.0, 0.0]}}, "non-polar orthorhombic (Pbcn)": {"not_found": "It wasn't found without stress, so it wasn't tried as a film."}}, "r²SCAN+rVV10_structure_of_the_polar_phase": {"cell_A": [[10.546, 0.0, 0.0], [0.0, 10.13, 0.0], [-0.012, 0.014, 10.205]], "fractional_positions": {"Ca": "0.0122 0.0089 0.0062", "Zr": "0.0169 0.0091 0.4981; 0.9861 0.2412 0.2476; 0.9865 0.2408 0.7507; 0.0150 0.5126 0.0023; 0.0176 0.5046 0.4965; 0.9859 0.7417 0.2532; 0.9913 0.7334 0.7328; 0.2336 0.0099 0.2504; 0.2326 0.0092 0.7518; 0.2627 0.2395 0.9983; 0.2659 0.2402 0.4997; 0.2355 0.5095 0.2485; 0.2354 0.5062 0.7519; 0.2663 0.7447 0.9990; 0.2689 0.7436 0.5000; 0.5164 0.0106 0.9991; 0.5172 0.0102 0.4990; 0.4836 0.2421 0.2495; 0.4847 0.2406 0.7487; 0.5104 0.5048 0.0013; 0.5161 0.5080 0.5019; 0.4833 0.7424 0.2513; 0.4850 0.7427 0.7497; 0.7374 0.0133 0.2459; 0.7374 0.0113 0.7468; 0.7663 0.2424 0.9993; 0.7674 0.2417 0.4996; 0.7352 0.5056 0.2537; 0.7356 0.5083 0.7541; 0.7478 0.7380 0.0113; 0.7640 0.7429 0.5016", "O": "0.1370 0.1496 0.1301; 0.1169 0.1456 0.3765; 0.1343 0.1421 0.6233; 0.1245 0.1555 0.8703; 0.0662 0.4140 0.1798; 0.1846 0.4087 0.4281; 0.0686 0.4096 0.6774; 0.1844 0.4149 0.9337; 0.1339 0.6483 0.1243; 0.1176 0.6435 0.3754; 0.1364 0.6425 0.6226; 0.1106 0.6454 0.8727; 0.0725 0.9075 0.2009; 0.1878 0.9129 0.4381; 0.0644 0.9098 0.6824; 0.1809 0.9004 0.9208; 0.3855 0.1060 0.1241; 0.3676 0.1071 0.3755; 0.3856 0.1065 0.6249; 0.3679 0.1037 0.8753; 0.3184 0.3427 0.1797; 0.4347 0.3406 0.4315; 0.3177 0.3408 0.6799; 0.4327 0.3396 0.9276; 0.3841 0.6066 0.1268; 0.3666 0.6069 0.3759; 0.3859 0.6063 0.6263; 0.3632 0.6081 0.8758; 0.3214 0.8435 0.1776; 0.4352 0.8423 0.4281; 0.3190 0.8409 0.6795; 0.4387 0.8412 0.9296; 0.6320 0.1453 0.1238; 0.6180 0.1438 0.3733; 0.6346 0.1455 0.6236; 0.6154 0.1433 0.8744; 0.5669 0.4083 0.1803; 0.6833 0.4091 0.4308; 0.5691 0.4109 0.6831; 0.6845 0.4146 0.9325; 0.6297 0.6403 0.1316; 0.6151 0.6448 0.3794; 0.6372 0.6437 0.6300; 0.6101 0.6421 0.8797; 0.5763 0.9033 0.1721; 0.6856 0.9092 0.4258; 0.5702 0.9089 0.6769; 0.6980 0.9102 0.9267; 0.8760 0.1173 0.1298; 0.8684 0.1051 0.3759; 0.8856 0.1076 0.6235; 0.8619 0.1157 0.8699; 0.8189 0.3466 0.1775; 0.9330 0.3409 0.4268; 0.8167 0.3435 0.6772; 0.9295 0.3534 0.9227; 0.8801 0.6088 0.1253; 0.8648 0.6076 0.3765; 0.8856 0.6017 0.6244; 0.8664 0.6427 0.8776; 0.8292 0.8502 0.1628; 0.9345 0.8373 0.4348; 0.8224 0.8419 0.6822"}}, "run_times": ["one phase's search with PET-MAD, and its r²SCAN+rVV10 relaxations in our DFT code, 10 runs (95 atoms): 512 to 3,017 s each on 4 vCPUs (AMD EPYC).", "tighter r²SCAN+rVV10 relaxations of the phases in our DFT code, 6 runs (95 atoms): 45 to 75 s each on 8 vCPUs (AMD EPYC, Intel Xeon).", "one phase's r²SCAN+rVV10 relaxations in our DFT code as a clamped film, with starts and steps from PET-MAD, 5 runs (95 atoms): 140 to 218 s each on 8 vCPUs (AMD EPYC).", "r²SCAN+rVV10 single points in our DFT code, with a search for lower electronic states and Bader charges (95 atoms): 988 s on 8 vCPUs (AMD EPYC).", "the phases, bands and saddle relaxed again in r²SCAN, in our DFT code, with steps from PET-MAD (95 atoms): 4,682 s on 8 vCPUs (Intel Xeon).", "tighter r²SCAN relaxations of the phases in our DFT code (95 atoms): 256 s on 8 vCPUs (Intel Xeon).", "r²SCAN single points in our DFT code, with a search for lower electronic states (95 atoms): 575 s on 8 vCPUs (AMD EPYC).", "the phases, bands and saddle relaxed again in PBEsol, in our DFT code, with steps from PET-MAD (95 atoms): 3,259 s on 8 vCPUs (Intel Xeon).", "tighter PBEsol relaxations of the phases in our DFT code (95 atoms): 162 s on 8 vCPUs (AMD EPYC).", "PBEsol single points in our DFT code, with a search for lower electronic states (95 atoms): 335 s on 8 vCPUs (Intel Xeon).", "the phases, bands and saddle relaxed again in LDA, in our DFT code, with steps from PET-MAD (95 atoms): 1,162 s on 8 vCPUs (Intel Xeon).", "tighter LDA relaxations of the phases in our DFT code (95 atoms): 153 s on 8 vCPUs (Intel Xeon).", "LDA single points in our DFT code, with a search for lower electronic states (95 atoms): 351 s on 8 vCPUs (Intel Xeon).", "HSE06 single points in our DFT code, with a search for lower electronic states (95 atoms): 2,241 s on 16 vCPUs (Intel Xeon)."]}